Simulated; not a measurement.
{"formula": "Cs2PdCl2F2", "space_group": "Cmmm", "property": "orbital make-up of the electronic states", "method": {"name": "r²SCAN+rVV10, with Löwdin's projections of the states", "program": "our DFT code", "known_error": "In our tests on 61 crystals, our DFT code and VASP agreed within 0.05 eV on a centre and 1 point on a share nine times in ten, but another choice of orbitals often changes a share by 10 to 60% of itself, and typically moves a centre by 0.1 eV, or by 0.3 for an early metal's d and 0.7 for a metal's p."}, "notes": ["Our DFT code projects the states on free atoms' orbitals, made orthogonal by Löwdin's method, and our own script averages over energy, so counts and shares are approximate.", "A shell's centre is the mean energy of the middle 80% of its filled states, over all its element's atoms, and its marks are the means around their 10% and 90% points. Its count includes its share of the bonds, so a formally empty shell has one too.", "What a shell has below the lowest energy that is counted, as in the 2s bands of N, O and F, is left out, so its count can be short.", "Energies are from the valence-band top, and states are counted down to −12 eV, or −17 for Cs 5p. A shell may have gaps between its marks, so its centre is a mean and needn't be a level. Weight in a distant band can pull a mark far out, and the centre too.", "The shares of the highest filled and the lowest empty state are means over any states that are degenerate with them. Those within 0.3 eV can differ, since a flatter band nearby can outweigh that state.", "The rest of the states lies in shells that aren't named, such as most elements' outer s, or in no orbital, as between the atoms. Most metals' empty p shells aren't projected on, so their neighbours' counts and shares take in part of that weight.", "The empty d shell of Cs isn't projected on, so the other atoms' shares take in part of that weight.", "These states are calculated without spin–orbit coupling, which would split Cs 5p.", "The remaining notes are on the crystal's structure and ground state.", "In our tests on compounds of Rh, Ir, Pd, Pt or Au with oxygen or a halogen, the gap in r²SCAN+rVV10 was typically 30 to 50% narrower than HSE06's, which may itself be too wide."], "values": {"filled_shells": {"Cs 5p": {"electrons_per_atom": 6.0, "centre_eV": -6.72, "lower_mark_eV": -7.1, "upper_mark_eV": -5.6}, "Pd 4d": {"electrons_per_atom": 8.6, "centre_eV": -1.4, "lower_mark_eV": -4.5, "upper_mark_eV": -0.2}, "Cl 3p": {"electrons_per_atom": 5.5, "centre_eV": -2.06, "lower_mark_eV": -4.0, "upper_mark_eV": -0.6}, "F 2p": {"electrons_per_atom": 5.7, "centre_eV": -3.58, "lower_mark_eV": -5.4, "upper_mark_eV": -1.5}}, "shares_within_0.3_eV_of_the_valence_band_top_percent": {"Pd 4d": 63, "Cl 3p": 27, "F 2p": 6, "the rest": 3}, "shares_within_0.3_eV_of_the_conduction_band_bottom_percent": {"Pd 4d": 54, "Cl 3p": 23, "F 2p": 18, "the rest": 6}, "shares_of_the_highest_filled_state_percent": {"Pd 4d": 51, "Cl 3p": 49, "the rest": 1}, "shares_of_the_lowest_empty_state_percent": {"Pd 4d": 56, "Cl 3p": 21, "F 2p": 17, "the rest": 6}}, "structure": {"cell": {"a": 8.235, "b": 11.011, "c": 4.189}, "sites": [["Cs", "4e", 0.25, 0.25, 0], ["Pd", "2c", 0.5, 0, 0.5], ["Cl", "4h", 0.2191, 0, 0.5], ["F", "4j", 0, 0.3203, 0.5]], "relaxed_in": "r²SCAN+rVV10", "starting_structure": "a calculated one, made by putting other elements into a structure from the Materials Project or the Crystallography Open Database and relaxing it with the learned potential PET-OMat"}, "ground_state": {"method": "r²SCAN+rVV10", "program": "our DFT code", "energy_above_hull_meV_per_atom": 2, "magnetic_order": "none"}, "notes_on_the_results": {"notes": ["The highest energy at which Cs 5p holds most of the states is −6.18 eV, and the next band begins 0.80 eV above that."]}, "run_times": {"this_property": ["Our DFT code, r²SCAN+rVV10 single point with density of states (7 atoms, 96 k-points, 1,053-point k-mesh for the density of states): 9 s on 16 vCPUs (AMD EPYC)."]}}